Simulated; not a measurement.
{"formula": "Ca6N3Br2Cl", "space_group": "P-3m1", "property": "electric field gradients and quadrupole couplings", "method": {"name": "r²SCAN", "program": "dft", "known_error": "In our tests on 74 crystals, 83 quadrupole couplings of various elements lay typically 10% from the measured ones, and within 25% four times in five, though small ones can be far off."}, "notes": ["The gradients are for atoms at rest. Vzz is the tensor's principal value of largest size. A coupling is the size of eQVzz/h, for the isotope's tabulated quadrupole moment Q (Stone, IAEA, INDC(NDS)-0833, 2021). A site's number counts its element's sites in the structure's order.", "The remaining notes are on the crystal's structure and ground state.", "The gap in r²SCAN is typically 20 to 30% too narrow, by our tests."], "values": {"sites": {"Ca1": {"Vzz_1e21_V_per_m2": 1.9, "asymmetry": 0.0, "isotope": "43Ca", "quadrupole_coupling_size_MHz": 1.88, "highest_NQR_line_MHz": 0.402}, "Ca2": {"Vzz_1e21_V_per_m2": 1.9, "asymmetry": 0.0, "isotope": "43Ca", "quadrupole_coupling_size_MHz": 1.87, "highest_NQR_line_MHz": 0.402}, "Ca3": {"Vzz_1e21_V_per_m2": 2.03, "asymmetry": 0.0, "isotope": "43Ca", "quadrupole_coupling_size_MHz": 2.01, "highest_NQR_line_MHz": 0.43}, "N1": {"Vzz_1e21_V_per_m2": 1.03, "asymmetry": 0.0, "isotope": "14N", "quadrupole_coupling_size_MHz": 0.508, "highest_NQR_line_MHz": 0.381}, "N2": {"Vzz_1e21_V_per_m2": 1.0, "asymmetry": 0.0, "isotope": "14N", "quadrupole_coupling_size_MHz": 0.496, "highest_NQR_line_MHz": 0.372}, "Br": {"Vzz_1e21_V_per_m2": 10.3, "asymmetry": 0.0, "isotope": "79Br", "quadrupole_coupling_size_MHz": 76.7, "highest_NQR_line_MHz": 38.4}, "Cl": {"Vzz_1e21_V_per_m2": 2.3, "asymmetry": 0.0, "Vzz_axis": "along c", "isotope": "35Cl", "quadrupole_coupling_size_MHz": 4.54, "highest_NQR_line_MHz": 2.27}}}, "structure": {"cell": {"a": 3.684, "c": 20.294}, "sites": [["Ca", "2c", 0, 0, 0.2789], ["Ca", "2d", "1/3", "2/3", 0.0599], ["Ca", "2d", "1/3", "2/3", 0.6012], ["N", "1a", 0, 0, 0], ["N", "2d", "1/3", "2/3", 0.3389], ["Br", "2d", "1/3", "2/3", 0.8306], ["Cl", "1b", 0, 0, 0.5]], "relaxed_in": "r²SCAN", "starting_structure": "a calculated one from the Materials Project"}, "ground_state": {"method": "r²SCAN", "program": "dft", "energy_above_hull_meV_per_atom": 1, "magnetic_order": "none"}, "notes_on_the_results": {"notes": ["By Löwdin's projections, Cl's p orbital along the axis of Vzz holds 1.81 electrons, and the two across it 1.85 each on average. These counts move charge from anions to cations, so they compare only between sites with like neighbours, and to about 0.03 electron. In our tests an imbalance of under 0.2 electron followed the gradient poorly."]}, "run_times": {"this_property": ["r²SCAN single point with electric field gradients (12 atoms, 200 k-points): 16 s on 4 vCPUs (Intel Xeon).", "r²SCAN single point (12 atoms, 200 k-points): 23 s on 4 vCPUs (Intel Xeon).", "Together these used 2.6 vCPU-minutes."]}}